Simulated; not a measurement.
{"formula": "CrPd4Pt", "space_group": "Pmmm", "property": "Bader charges", "method": {"name": "r²SCAN, with Bader's analysis of the density", "program": "our DFT code", "known_error": "In our tests on over 100 crystals, our DFT code's and VASP's mean charges of an element differed by 0.01 e in the median, and by about 0.3 e at most, in perchlorates, where our DFT code's match a calculation with all the electrons."}, "notes": ["Sites are numbered by element in the order of the structure's list, and are given only where an element's atoms differ by 0.05 e or more.", "A Bader charge is not an oxidation state: in a salt it's usually smaller, and in an alloy it also counts how the atoms share the space.", "Our own script averages the atoms' charges, and gives any maximum of the density on a bond between two like atoms of a non-metal or metalloid to those atoms.", "Electrons between the atoms, as in an electride, count as an atom's unless the density has a maximum there.", "The values leave out spin–orbit coupling.", "The remaining notes are on the crystal's structure and ground state.", "r²SCAN puts the magnetic metals Cr, Fe and Co too low in energy beside many of their compounds, so one that has been made can seem unstable, most of all where that element is among its competing phases.", "r²SCAN can give a metal moments that are too large, or that the real one lacks, and can choose the wrong order."], "values": {"mean_charges_e": {"Cr": 0.94, "Pd": -0.19, "Pt": -0.19}, "charges_of_unlike_sites_e": {"Pd1": -0.03, "Pd2": -0.34}, "mean_basin_volumes_Å3": {"Cr": 10.9, "Pd": 15.3, "Pt": 16.6}}, "structure": {"cell": {"a": 2.768, "b": 3.876, "c": 8.277}, "sites": [["Cr", "1a", 0, 0, 0], ["Pd", "2q", 0, 0, 0.3301], ["Pd", "2t", 0.5, 0.5, 0.1618], ["Pt", "1h", 0.5, 0.5, 0.5]], "relaxed_in": "r²SCAN", "starting_structure": "a calculated one from the Alexandria database"}, "ground_state": {"method": "r²SCAN", "program": "our DFT code", "energy_above_hull_meV_per_atom": 58, "magnetic_order": "antiferromagnetic"}, "run_times": {"this_property": ["Our DFT code, r²SCAN single point with Bader charges (12 atoms, 486 k-points, spin-polarised): 50 s on 16 vCPUs (AMD EPYC)."]}}